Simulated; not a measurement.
{"formula": "Cs2LaCuCl6", "space_group": "Fm-3m", "property": "Bader charges", "method": {"name": "r²SCAN+rVV10, with Bader's analysis of the density", "program": "our DFT code", "known_error": "In our tests on over 100 crystals, our DFT code's and VASP's mean charges of an element differed by 0.01 e in the median, and by about 0.3 e at most, in perchlorates, where our DFT code's match a calculation with all the electrons."}, "notes": ["A Bader charge is not an oxidation state: in a salt it's usually smaller, and in an alloy it also counts how the atoms share the space.", "Our own script averages the atoms' charges, and gives any maximum of the density on a bond between two like atoms of a non-metal or metalloid to those atoms.", "The remaining notes are on the crystal's structure and ground state.", "r²SCAN binds monovalent Cu in halides too weakly against divalent Cu and the metal, by 0.3 to 0.5 eV for each Cu atom in our tests against measurement. So it makes the real CuCl, CuBr and CuI unstable, and halides with less Cu too stable.", "r²SCAN+rVV10 puts Cu's and Ag's filled d levels too high, so such a compound's gap is typically 1 to 2 eV too narrow, and can close."], "values": {"mean_charges_e": {"Cs": 0.88, "La": 2.05, "Cu": 0.73, "Cl": -0.76}, "mean_basin_volumes_Å3": {"Cs": 37.6, "La": 20.2, "Cu": 12.1, "Cl": 31.1}}, "structure": {"cell": {"a": 10.554}, "sites": [["Cs", "8c", 0.25, 0.25, 0.25], ["La", "4a", 0, 0, 0], ["Cu", "4b", 0.5, 0.5, 0.5], ["Cl", "24e", 0.2618, 0, 0]], "relaxed_in": "r²SCAN+rVV10", "starting_structure": "a calculated one from the Alexandria database"}, "ground_state": {"method": "r²SCAN+rVV10", "program": "our DFT code", "energy_above_hull_meV_per_atom": 52, "magnetic_order": "none"}, "run_times": {"this_property": ["Our DFT code, r²SCAN+rVV10 single point with Bader charges (10 atoms, 5×5×5 k-mesh): 9 s on 4 vCPUs (AMD EPYC)."]}}